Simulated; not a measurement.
{"formula": "CsNaCdCl4", "space_group": "P2_1/m", "property": "effective masses", "method": {"name": "r²SCAN+rVV10 without spin–orbit coupling or phonons, as the bare bands' conductivity masses, averaged over each edge's carriers at 300 K", "program": "The DFT code and BoltzTraP2 26.3.1", "known_error": "In our tests against HSE06 with spin–orbit coupling, r²SCAN's mean masses were 8% off for the electrons of 12 semiconductors and 13% off for the holes of nine, which were mostly too light."}, "notes": ["A carrier's mass is the harmonic mean over directions.", "The distance to the next band is the least at one k-point, among the states within 0.1 eV of the edge.", "Values are capped at 50 mₑ. A heavier mass is only rough, and the interpolation's noise can make it far too light.", "Coordinates of k are in the reciprocal axes of the conventional cell.", "The remaining notes are on the crystal's structure and ground state.", "The gap of a halide in r²SCAN+rVV10 is typically 25 to 35% too narrow, by our tests."], "values": {"electron_mass_mₑ": 0.54, "electron_masses_by_direction_mₑ": {"at 4° from [101]": 0.51, "along b": 0.53, "at 15° from [10−1]": 0.58}, "electron_density_of_states_mass_mₑ": 0.52, "effective_density_of_conduction_states_at_300_K_per_cm3": 9.5e+18, "conduction_bottom_at": "Γ", "distance_to_the_next_conduction_band_eV": 1.12, "hole_mass_mₑ": 1.9, "hole_masses_by_direction_mₑ": {"along b": 0.65, "along [101]": 21, "at 19° from [10−1]": "over 50"}, "hole_density_of_states_mass_mₑ": 6.7, "effective_density_of_valence_states_at_300_K_per_cm3": 4.4e+20, "valence_top_at": "zone-boundary point k = (0.5, 0, −0.5)", "distance_to_the_next_valence_band_eV": 0.0}, "structure": {"cell": {"a": 6.704, "b": 7.137, "c": 9.277, "beta": 106.8}, "sites": [["Cs", "2e", 0.233, 0.25, 0.0525], ["Na", "2e", 0.163, 0.25, 0.5203], ["Cd", "2e", 0.7578, 0.25, 0.6701], ["Cl", "2e", 0.5045, 0.25, 0.423], ["Cl", "2e", 0.6477, 0.25, 0.8994], ["Cl", "4f", 0.0299, -0.0013, 0.7062]], "relaxed_in": "r²SCAN+rVV10", "starting_structure": "a calculated one from the Alexandria database"}, "ground_state": {"method": "r²SCAN+rVV10", "program": "dft", "energy_above_hull_meV_per_atom": 93, "magnetic_order": "none"}, "notes_on_the_results": {"notes": ["The valence band comes within 0.02 eV of its top at Γ too.", "Holes, whose edge lies at the zone-boundary point k = (0.5, 0, −0.5): 0.65 mₑ along b, 20.9 along [101] and 110 at 19° from [10−1], with a harmonic mean of 1.89. Their band comes within 0.02 eV of that edge at Γ, where the gap counts as direct. Their density-of-states mass, with all bands and valleys, is 6.72 mₑ. At the edge's own wavevector, the next band lies 0.12 eV lower. Among the states within 0.1 eV of the edge, that vertical distance falls to zero."]}, "run_times": {"this_property": ["r²SCAN+rVV10 single point with band energies, 5 runs (14 atoms, 24 k-points): from 10 s (bands at 257 k-points) to 35 s (bands at 320 k-points) on 16 vCPUs, summing to 90 s.", "r²SCAN+rVV10 single point with band energies (14 atoms, 24 k-points, bands at 1 k-point): 12 s on 4 vCPUs (Intel Xeon).", "BoltzTraP2, band interpolation and Boltzmann transport (14 atoms, 7 bands, 441 irreducible k-points): 6 s on 4 vCPUs (Intel Xeon).", "Together these used 25 vCPU-minutes."]}}